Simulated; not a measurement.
{"formula": "Hg4TeS3", "space_group": "Pmn2_1", "property": "dielectric response", "method": {"name": "r²SCAN perturbation theory for the field, and r²SCAN+rVV10 finite displacements for the vibrations, at 0 K", "program": "dft", "known_error": "In our tests against measurements, in r²SCAN, electronic permittivities were typically 5% off (81 crystals)."}, "notes": ["HSE06, or a U, can also open a gap in a crystal that is really a metal, and an insulator's response then doesn't apply to it.", "The remaining notes are on the crystal's structure and ground state.", "The ground state's two gaps alone don't show whether spin–orbit coupling has inverted the bands."], "caution": "The crystal's structure or ground state is in some doubt; see the notes after the results.", "values": {"static_permittivity": null, "electronic_permittivity": null, "ionic_permittivity": null, "refractive_index": null, "principal_refractive_indices": null, "birefringence": null, "reflectance_below_the_gap": null, "electronic_polarisability_Å3_per_formula_unit": null, "static_permittivity_tensor": null, "electronic_permittivity_tensor": null, "born_charges_e": null, "infrared_active_frequencies_cm-1": null, "permittivity_that_each_adds": null, "other_optical_frequencies_cm-1": null, "highest_polar_longitudinal_frequency_cm-1": null}, "structure": {"cell": {"a": 8.534, "b": 7.395, "c": 7.014}, "sites": [["Hg", "2a", 0, 0.1493, 0], ["Hg", "2a", 0, 0.8071, 0.4663], ["Hg", "4b", 0.2368, 0.656, 0.9555], ["Te", "2a", 0, 0.1641, 0.5985], ["S", "2a", 0, 0.8191, 0.0993], ["S", "4b", 0.2459, 0.3345, 0.0929]], "relaxed_in": "r²SCAN+rVV10", "starting_structure": "a calculated one from the Alexandria database"}, "ground_state": {"method": "r²SCAN+rVV10", "program": "dft", "energy_above_hull_meV_per_atom": 46, "magnetic_order": "none"}, "notes_on_the_results": {"notes": ["No permittivity is given. In r²SCAN+rVV10 the crystal has no gap, so it screens a steady field completely.", "The crystal has no gap in r²SCAN+rVV10, and a separate run found one of 0.28 eV in HSE06. Band gap in HSE06, with spin–orbit coupling: 0.20 eV, against 0.28 eV without it.", "The remaining notes are on the crystal's structure and ground state.", "The ground state's bands, in r²SCAN+rVV10, touch or overlap only slightly, and that functional can close a real gap."]}}